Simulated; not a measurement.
{"formula": "SrIrTeO6", "space_group": "P312", "property": "refractive index and optical absorption", "method": {"name": "r²SCAN by independent particles, moved to HSE06's gap, without excitons, local fields, phonons or spin–orbit coupling", "program": "dft", "known_error": "We have no test on magnets, and in our tests on 54 other crystals with direct gaps over 1.2 eV, it missed the refractive index measured below the gap by 3% on average."}, "notes": ["Spin–orbit coupling, which is left out, may change the gap and this spectrum.", "The onsets share the error of HSE06's gap. In our one test on a magnet of a 4d or 5d metal HSE06's gap was about 2 eV wider than the measured one, and in 44 magnetic insulators of 3d metals it missed by 0.7 eV on average.", "The remaining notes are on the crystal's structure and ground state.", "The ground state's two gaps alone don't show whether spin–orbit coupling has inverted the bands.", "The magnetic orders were compared without spin–orbit coupling, which is strong on Ir, and can change which is lowest.", "r²SCAN can choose the wrong magnetic order, or give one to a crystal that really has none."], "caution": "Some of these results are doubtful; see the notes after them.", "structure": {"cell": {"a": 5.256, "c": 5.368}, "sites": [["Sr", "1a", 0, 0, 0], ["Ir", "1d", "1/3", "2/3", 0.5], ["Te", "1f", "2/3", "1/3", 0.5], ["O", "6l", 0.3753, 0.0071, 0.7008]], "relaxed_in": "r²SCAN", "starting_structure": "a calculated one, made by putting other elements into a structure from the Materials Project or the Crystallography Open Database and relaxing it with the learned potential PET-OMat"}, "values": {"refractive_index_at_long_wavelengths": 2.16, "electronic_permittivity": 4.67, "refractive_index_at_589_nm": 2.02, "refractive_index_at_589_nm_by_polarisation": {"across c": 2.08, "along c": 2.07}, "birefringence_at_long_wavelengths": 0.388, "birefringence_at_589_nm": 0.431, "abbe_number": null, "onset_of_direct_absorption_at_1_per_μm_eV": 1.79, "onset_above_band_gap_eV": 0.04, "onset_of_direct_absorption_at_10_per_μm_eV": 1.86, "direct_absorption_at_589_nm_per_μm": 19, "efficiency_of_an_ideal_solar_cell_0.5_μm_thick_by_direct_absorption_percent": 22.1}, "ground_state": {"method": "r²SCAN", "program": "dft", "energy_above_hull_meV_per_atom": 28, "magnetic_order": "antiferromagnetic", "kind_of_order_is_decided_in_this_method": false}, "notes_on_the_results": {"notes": ["Every transition is moved up by 1.27 eV, which makes the least direct gap 1.79 eV, as in HSE06. The band gap in HSE06 is 1.75 eV, and without phonons nothing is absorbed between the two.", "The transition across r²SCAN's least direct gap is forbidden or nearly so: its Kane energy 2|p|²/m is under 0.01 eV. No transition at that point up to 3.0 eV higher has a mean Kane energy of 1 eV. But absorption is strong just above that gap, so the transition across the least direct gap doesn't describe the edge.", "Some polarisation reaches 1 per μm at 1.79 eV, and at 2.08 eV all of them do, a spread of 0.29 eV. By axis, it is first reached at 1.79 eV across c and 2.08 eV along c.", "Up to 9 eV, the mean ε₂, smoothed, has peaks of 3.7 at 2.0 eV, 3.2 at 4.5 eV, 5.6 at 7.5 eV and 4.9 at 8.2 eV.", "Light of 589 nm lies above the direct gap, so the index there is the real part of a complex one, which we haven't tested and which can change fast with the wavelength. The mean index doesn't rise from 656 nm to 486, where it is 2.98 and 1.64, so it has no Abbe number.", "Sunlight (AM1.5G) offers 21.0 mA/cm² above the band gap of 1.75 eV, of which a film 500 nm thick on a mirror, with no reflection at its front, absorbs 16.6. With only the radiative loss of a perfect absorber with that gap, a film's efficiency would be 22.1%. That is as uncertain as the absorption near the edge.", "The shift exceeds the gap that it corrects, so the strength of the absorption near the edge is uncertain. Where that absorption is strong, the index is uncertain too, even at long wavelengths. In a magnet one shift for all transitions is crude, and those within an ion's own shell, which colour many such crystals, are missing. Its magnetic order, with its orbitals, has less symmetry than the given structure, and so adds to any difference between polarisations. Domains, or warmth, would average that part out. If p, d or f levels of Ir and Te form a band edge, spin–orbit coupling mixes them, which can brighten a weak or forbidden transition, though not one that parity forbids, and can shrink the spread between polarisations.", "The order of its spins splits polarisations that the given structure makes alike, so the spread of the onsets is unsure, and the birefringence may owe something to that order.", "HSE06 can hold up moments and open a false gap in a compound of a 4d or 5d metal that is really a metal, as many ruthenates and molybdates are.", "The remaining notes are on the crystal's structure and ground state.", "The magnetic order is undecided, since the lowest states are too close to rank with confidence.", "A distortion to a lower symmetry strains the crystal by up to 1.5% and shifts atoms by up to 0.05 Å, which is averaged out in the structure that is given.", "Without a U, the gap in r²SCAN of a compound with moments on an open d shell can be several times too narrow."]}, "run_times": {"this_property": ["HSE06 single point with band energies (18 atoms, 30 k-points, bands at 6 k-points, spin-polarised): 1.8 min on 16 vCPUs (AMD EPYC).", "r²SCAN single point with independent-particle optics, 2 runs (18 atoms, 147 k-points, spin-polarised): 21 s (1 k-point for the optics, 44 empty bands) and 7.0 min (75 empty bands) on 16 vCPUs (AMD EPYC).", "Together these used 2.4 vCPU-hours."]}}